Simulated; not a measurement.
{"formula": "Na3AlAs2", "space_group": "Ibam", "property": "refractive index and optical absorption", "method": {"name": "r²SCAN by independent particles, moved to HSE06's gap, without excitons, local fields, phonons or spin–orbit coupling", "program": "dft", "known_error": "In our tests on 54 crystals with direct gaps over 1.2 eV, it missed the refractive index measured below the gap by 3% on average, while Abbe numbers were about a quarter too high, and absorption near the edge was often only half the measured."}, "notes": ["The onsets share the error of HSE06's gap. In our tests on 150 semiconductors to which it gave 1 to 4 eV, HSE06 missed the measured gap by 0.3 eV on average, and was up to about 1 eV too narrow in ionic ones.", "The remaining notes are on the crystal's structure and ground state.", "The gap in r²SCAN is typically 20 to 30% too narrow, by our tests."], "caution": "Some of these results are doubtful; see the notes after them.", "values": {"refractive_index_at_long_wavelengths": 2.63, "electronic_permittivity": 6.93, "refractive_index_at_589_nm": 3.14, "refractive_index_at_589_nm_by_polarisation": {"along a": 3.11, "along b": 3.16, "along c": 3.17}, "birefringence_at_long_wavelengths": 0.133, "birefringence_at_589_nm": 0.059, "abbe_number": null, "onset_of_direct_absorption_at_1_per_μm_eV": 1.92, "onset_above_band_gap_eV": 0.28, "onset_of_direct_absorption_at_10_per_μm_eV": 2.49, "direct_absorption_at_589_nm_per_μm": 2.6, "efficiency_of_an_ideal_solar_cell_0.5_μm_thick_by_direct_absorption_percent": 21.8}, "structure": {"cell": {"a": 6.903, "b": 13.597, "c": 6.158}, "sites": [["Na", "4a", 0, 0, 0.25], ["Na", "8j", 0.1899, 0.3114, 0], ["Al", "4b", 0.5, 0, 0.25], ["As", "8j", 0.2018, 0.6037, 0]], "relaxed_in": "r²SCAN", "starting_structure": "a calculated one from the Materials Project"}, "ground_state": {"method": "r²SCAN", "program": "dft", "energy_above_hull_meV_per_atom": 0, "magnetic_order": "none"}, "notes_on_the_results": {"notes": ["Every transition is moved up by 0.12 eV, which makes the least direct gap 1.75 eV, as in HSE06. The band gap in HSE06 is 1.64 eV, and without phonons nothing is absorbed between the two.", "The transition across r²SCAN's least direct gap, at Γ, is allowed: its Kane energy 2|p|²/m is 3.19 eV, as a mean over polarisations (0.00 along a, 0.00 along b and 9.6 along c).", "Some polarisation reaches 1 per μm at 1.78 eV, and at 2.10 eV all of them do, a spread of 0.32 eV. By axis, it is first reached at 1.97 eV along a, 2.10 eV along b and 1.78 eV along c.", "Up to 9 eV, the mean ε₂, smoothed, has peaks of 9.5 at 3.4 eV and 12 at 4.5 eV.", "Light of 589 nm lies above the direct gap, so the index there is the real part of a complex one, which we haven't tested and which can change fast with the wavelength. The mean index rises by 0.4532 from 656 to 486 nm, for an Abbe number of 4.7, which doesn't count, since the crystal absorbs at or near those wavelengths.", "Sunlight (AM1.5G) offers 24.2 mA/cm² above the band gap of 1.64 eV, of which a film 500 nm thick on a mirror, with no reflection at its front, absorbs 17.7 by direct transitions. With only the radiative loss of a perfect absorber with that gap, a film's efficiency would be 21.8%."]}, "run_times": {"this_property": ["HSE06 single point with band energies (12 atoms, 32 k-points, bands at 6 k-points): 20 s on 16 vCPUs (AMD EPYC).", "r²SCAN single point with independent-particle optics, 2 runs (12 atoms, 72 k-points): 19 s (1 k-point for the optics, 21 empty bands) and 3.1 min (54 empty bands) on 4 vCPUs (AMD EPYC).", "Together these used 19 vCPU-minutes."]}}